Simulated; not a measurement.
{"formula": "NaSi2O4(OH)·H2O", "space_group": "Fdd2", "property": "electronic permittivity and Born charges", "method": {"name": "HSE06 perturbation theory, with the ions held, on the structure from r²SCAN", "program": "dft", "known_error": "In our tests of HSE06 on 19 crystals without moments, the electronic permittivity was typically 2% from the measured one, and at worst 35% too low, but no tested crystal was molecular or hydrogen-bonded."}, "notes": ["The indices and the reflectance, at normal incidence, hold well below the gap and above the vibrations, and the polarisability is by Clausius and Mossotti's relation. A single permittivity is a mean over directions, and the single index and the reflectance follow from the mean electronic permittivity. The principal indices are listed lowest first, and the birefringence is their spread.", "Tensors have x along a and y in the plane of a and b, and a Born tensor is that of the atom at its site's listed position, with a row for each direction of the field. An element's sites are numbered in the structure's order.", "The structure's stability wasn't tested in HSE06.", "The remaining notes are on the crystal's structure and ground state.", "The gap in r²SCAN is typically 20 to 30% too narrow, by our tests."], "values": {"electronic_permittivity": 2.24, "refractive_index": 1.5, "principal_refractive_indices": [1.483, 1.498, 1.509], "birefringence": 0.027, "reflectance_below_the_gap": 0.04, "electronic_polarisability_Å3_per_formula_unit": 9.01, "electronic_permittivity_tensor": [[2.2, 0, 0], [0, 2.28, 0], [0, 0, 2.24]], "born_charges_e": [{"site": "Na", "mean": 1.09, "tensor": [[1.09, 0.02, 0.03], [0.02, 1.06, -0.05], [0.04, -0.05, 1.13]]}, {"site": "H1", "mean": 0.51, "tensor": [[0.38, -0.03, 0.06], [-0.02, 0.42, -0.23], [0.06, -0.27, 0.72]]}, {"site": "H2", "mean": 0.62, "tensor": [[0.35, -0.01, -0.09], [-0.02, 0.36, 0.24], [-0.15, 0.33, 1.15]]}, {"site": "H3", "mean": 0.88, "tensor": [[0.8, 0.87, 0.01], [0.72, 1.55, 0.06], [-0.04, -0.02, 0.3]]}, {"site": "Si1", "mean": 3.13, "tensor": [[3.15, -0.38, 0.14], [-0.01, 3.22, -0.13], [0.28, 0.09, 3.01]]}, {"site": "Si2", "mean": 3.19, "tensor": [[3.17, 0.25, 0.18], [0.18, 3.5, 0.13], [-0.16, 0.35, 2.89]]}, {"site": "O1", "mean": -1.05, "tensor": [[-0.92, 0.02, 0], [0, -0.82, -0.01], [0.01, -0.06, -1.4]]}, {"site": "O2", "mean": -1.75, "tensor": [[-1.82, 0.47, 0.53], [0.42, -1.45, -0.31], [0.53, -0.29, -1.97]]}, {"site": "O3", "mean": -1.7, "tensor": [[-1.63, -0.37, -0.22], [-0.41, -1.73, -0.27], [-0.13, -0.16, -1.73]]}, {"site": "O4", "mean": -1.72, "tensor": [[-1.85, 1.0, 0.02], [0.93, -2.23, -0.02], [-0.03, -0.05, -1.08]]}, {"site": "O5", "mean": -1.69, "tensor": [[-1.43, -0.48, -0.32], [-0.55, -1.91, -0.58], [-0.33, -0.63, -1.72]]}, {"site": "O6", "mean": -1.52, "tensor": [[-1.31, -0.62, 0.21], [-0.54, -1.97, 0.27], [0.11, 0.18, -1.29]]}]}, "measured": ["Measured: refractive index 1.507 (at 589 nm, middle principal value)."], "structure": {"cell": {"a": 15.946, "b": 18.212, "c": 7.114}, "sites": [["Na", "16b", 0.1103, 0.0119, 0], ["H", "16b", 0.0038, 0.38, 0.6066], ["H", "16b", 0.0159, 0.3866, 0.3888], ["H", "16b", 0.0889, 0.4254, 0.1708], ["Si", "16b", 0.0249, 0.1588, 0.5127], ["Si", "16b", 0.1038, 0.2735, 0.7588], ["O", "16b", 0.0087, 0.4154, 0.5055], ["O", "16b", 0.0147, 0.3139, 0.8096], ["O", "16b", 0.0432, 0.3536, 0.1705], ["O", "16b", 0.0785, 0.0861, 0.4555], ["O", "16b", 0.0918, 0.2247, 0.5682], ["O", "16b", 0.1196, 0.4745, 0.1868]], "relaxed_in": "r²SCAN", "starting_structure": "a measured one from the Crystallography Open Database"}, "ground_state": {"method": "r²SCAN", "program": "dft", "energy_above_hull_meV_per_atom": 0, "magnetic_order": "none"}, "run_times": {"this_property": ["HSE06 single point (48 atoms, 4 k-points): 14 s on 16 vCPUs (AMD EPYC).", "HSE06 DFPT permittivity and Born charges with their ground state (48 atoms, 4 k-points, further k-points of its own for the field's response): 1.9 min on 16 vCPUs (Intel Xeon).", "Together these used 35 vCPU-minutes."]}}